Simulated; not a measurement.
{"formula": "C3H14FGe2InN2O7", "space_group": "P-1", "property": "orbital make-up of the electronic states", "method": {"name": "r²SCAN+rVV10, with Löwdin's projections of the states", "program": "our DFT code", "known_error": "In our tests on 61 crystals, our DFT code and VASP agreed within 0.05 eV on a centre and 1 point on a share nine times in ten, but another choice of orbitals often changes a share by 10 to 60% of itself, and typically moves a centre by 0.1 eV, or by 0.3 for an early metal's d and 0.7 for a metal's p."}, "notes": ["Our DFT code projects the states on free atoms' orbitals, made orthogonal by Löwdin's method, and our own script averages over energy, so counts and shares are approximate.", "A shell's centre is the mean energy of the middle 80% of its filled states, over all its element's atoms, and its marks are the means around their 10% and 90% points. Its count includes its share of the bonds, so a formally empty shell has one too.", "What a shell has below the lowest energy that is counted, as in the 2s bands of N, O and F, is left out, so its count can be short.", "Energies are from the valence-band top, and states are counted down to −12 eV, or −17 for In 5s and Ge 4s. A shell may have gaps between its marks, so its centre is a mean and needn't be a level. Weight in a distant band can pull a mark far out, and the centre too.", "The shares of the highest filled and the lowest empty state are means over any states that are degenerate with them. Those within 0.3 eV can differ, since a flatter band nearby can outweigh that state.", "The rest of the states lies in shells that aren't named, such as most elements' outer s, or in no orbital, as between the atoms.", "These states are calculated without spin–orbit coupling, which would split In 5p.", "The remaining notes are on the crystal's structure and ground state.", "The gap in r²SCAN+rVV10 is typically 20 to 30% too narrow, by our tests."], "caution": "The crystal's structure or ground state is in some doubt; see the notes after the results.", "values": {"filled_shells": {"N 2p": {"electrons_per_atom": 4.1, "centre_eV": -4.3, "lower_mark_eV": -7.6, "upper_mark_eV": -0.4}, "H 1s": {"electrons_per_atom": 0.6, "centre_eV": -4.91, "lower_mark_eV": -9.1, "upper_mark_eV": -1.8}, "In 5s": {"electrons_per_atom": 0.6, "centre_eV": -4.63, "lower_mark_eV": -6.5, "upper_mark_eV": -2.1}, "In 5p": {"electrons_per_atom": 0.8, "centre_eV": -2.73, "lower_mark_eV": -5.3, "upper_mark_eV": -1.0}, "Ge 4s": {"electrons_per_atom": 0.5, "centre_eV": -7.18, "lower_mark_eV": -8.5, "upper_mark_eV": -4.2}, "Ge 4p": {"electrons_per_atom": 1.0, "centre_eV": -3.98, "lower_mark_eV": -6.2, "upper_mark_eV": -1.6}, "C 2p": {"electrons_per_atom": 3.0, "centre_eV": -3.79, "lower_mark_eV": -7.6, "upper_mark_eV": -1.4}, "O 2p": {"electrons_per_atom": 5.0, "centre_eV": -2.3, "lower_mark_eV": -6.2, "upper_mark_eV": -0.4}, "F 2p": {"electrons_per_atom": 5.6, "centre_eV": -3.84, "lower_mark_eV": -6.0, "upper_mark_eV": -2.6}}, "shares_within_0.3_eV_of_the_valence_band_top_percent": {"O 2p": 63, "N 2p": 24, "C 2p": 5, "H 1s": 2, "Ge 4p": 1, "the rest": 4}, "shares_within_0.3_eV_of_the_conduction_band_bottom_percent": {"Ge 4s": 30, "In 5s": 16, "O 2p": 11, "H 1s": 8, "In 5p": 3, "N 2p": 2, "F 2p": 2, "C 2p": 2, "Ge 4p": 1, "the rest": 23}, "shares_of_the_highest_filled_state_percent": {"O 2p": 73, "N 2p": 16, "C 2p": 5, "H 1s": 2, "the rest": 3}, "shares_of_the_lowest_empty_state_percent": {"Ge 4s": 30, "In 5s": 17, "H 1s": 10, "O 2p": 10, "N 2p": 2, "In 5p": 2, "F 2p": 2, "C 2p": 2, "the rest": 24}}, "structure": {"cell": {"a": 7.021, "b": 7.664, "c": 10.453, "alpha": 100.74, "beta": 93.16, "gamma": 91.42}, "sites": [["N", "2i", 0.1051, 0.0231, 0.2635], ["N", "2i", 0.1387, 0.6486, 0.1697], ["H", "2i", 0.0072, 0.4416, 0.6109], ["H", "2i", -0.0152, 0.0935, 0.2553], ["H", "2i", 0.0014, 0.5988, 0.1602], ["H", "2i", 0.0754, 0.1453, 0.6577], ["H", "2i", 0.1193, 0.9497, 0.4494], ["H", "2i", 0.1863, 0.6517, 0.4983], ["H", "2i", 0.2235, 0.4717, 0.37], ["H", "2i", 0.2107, 0.1126, 0.3053], ["H", "2i", 0.2255, 0.5456, 0.1397], ["H", "2i", 0.341, 0.7596, 0.3165], ["H", "2i", 0.3885, 0.3357, 0.5396], ["H", "2i", 0.3658, 1.0562, 0.6053], ["H", "2i", 0.4787, 0.1775, 0.446], ["H", "2i", 0.433, 0.9931, 0.7335], ["In", "2i", 0.1619, 0.8733, 0.0602], ["Ge", "2i", 0.3514, 0.5735, 0.828], ["Ge", "2i", 0.3564, 0.2201, 0.9486], ["C", "2i", 0.0762, 0.8918, 0.3485], ["C", "2i", 0.1456, 0.5933, 0.3967], ["C", "2i", 0.1881, 0.7244, 0.309], ["O", "2i", 0.1496, 0.1098, 0.9782], ["O", "2i", 0.1749, 0.7155, 0.8718], ["O", "2i", 0.2822, 0.3536, 0.8338], ["O", "2i", 0.3673, 0.2127, 0.4977], ["O", "2i", 0.3653, 0.9521, 0.6477], ["O", "2i", 0.4204, 0.3769, 0.0945], ["O", "2i", 0.4607, 0.9081, 0.1125], ["F", "2i", 0.3967, 0.5548, 0.6635]], "relaxed_in": "r²SCAN+rVV10", "starting_structure": "a measured one from the Crystallography Open Database"}, "ground_state": {"method": "r²SCAN+rVV10", "program": "our DFT code", "energy_above_hull_meV_per_atom": 70, "magnetic_order": "none"}, "notes_on_the_results": {"notes": ["The remaining notes are on the crystal's structure and ground state.", "The crystal's relaxation moved far from the starting structure.", "Its volume ends 6% smaller and its cell's c ends 7% shorter than in the measured structure from which it began. The calculation leaves out thermal and zero-point expansion."]}, "run_times": {"this_property": ["Our DFT code, r²SCAN+rVV10 single point with density of states (60 atoms, 48 k-points, 384-point k-mesh for the density of states): 3.1 min on 16 vCPUs (AMD EPYC)."]}}